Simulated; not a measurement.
{"formula": "Nb3MoIr4", "space_group": "Pmmm", "property": "plasma frequency and Fermi velocity", "method": {"name": "r²SCAN", "program": "The DFT code and BoltzTraP2 26.3.1", "known_error": "In our tests on 28 metals, its plasma frequencies missed the measured ones by 13% in the median and were mostly too high, most of all in the magnets Fe and FeSn, at 1.7 and 2.6 times the measured."}, "notes": ["BoltzTraP2 interpolated the bands from 276 irreducible k-points. The sums over the Fermi surface are at 300 K, without spin–orbit coupling. The plasma frequency is Drude's, unscreened. All electrons are taken to have one mean free path λ, which isn't calculated. Correlations that make electrons heavier are left out."], "structure": {"cell": {"a": 3.884, "b": 3.986, "c": 8.051}, "sites": [["Nb", "1a", 0, 0, 0], ["Nb", "2r", 0, 0.5, 0.2629], ["Mo", "1c", 0, 0, 0.5], ["Ir", "1f", 0.5, 0.5, 0], ["Ir", "1h", 0.5, 0.5, 0.5], ["Ir", "2s", 0.5, 0, 0.2533]], "relaxed_in": "r²SCAN", "starting_structure": "a calculated one from the Alexandria database"}, "values": {"plasma_frequency_eV": 6.25, "rms_fermi_velocity_1e5_m_per_s": 5.73, "resistivity_times_mean_free_path_1e-16_ohm_m2": 7.82, "lowest_plasma_frequency_eV": 5.48, "highest_plasma_frequency_eV": 6.83, "resistivity_times_mean_free_path_along_best_axis_1e-16_ohm_m2": 6.89, "resistivity_times_mean_free_path_along_worst_axis_1e-16_ohm_m2": 9.91}, "ground_state": {"method": "r²SCAN", "program": "dft", "energy_above_hull_meV_per_atom": 5, "magnetic_order": "none"}, "notes_on_the_results": {"notes": ["The plasma frequency is 6.83 eV along a, 6.35 along b and 5.48 along c, with a root mean square of 6.25. On their own k-mesh, these sums have 0.71 states per eV and atom at the Fermi level.", "The resistivity times λ is 6.89 × 10⁻¹⁶ Ω m² along a, 7.25 along b and 9.91 along c, with a harmonic mean of 7.82."]}, "run_times": {"this_property": ["r²SCAN single point with band energies (8 atoms, 392 k-points, bands at 115 k-points): 25 s on 4 vCPUs (AMD EPYC).", "r²SCAN single point with band energies, 2 runs (8 atoms, 392 k-points): 10 s (bands at 276 k-points) and 12 s (bands at 320 k-points) on 16 vCPUs (AMD EPYC).", "BoltzTraP2, band interpolation and Boltzmann transport, 2 runs (8 atoms, 10 bands): 8 s (115 irreducible k-points) and 10 s (276 irreducible k-points) on 4 vCPUs (AMD EPYC).", "Together these used 8.7 vCPU-minutes."]}}